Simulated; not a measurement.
{"formula": "Sc4C3", "space_group": "I-43d", "property": "point defect", "of": {"defect": "Al on C's site"}, "method": {"name": "r²SCAN supercell at one k-point, searched from several starting structures in PBEsol, corrected for its size, and set against HSE06's band edges", "program": "VASP 6.6.1, with our DFT code for the band edges and the permittivity, and pydefect 0.10.1 for the correction", "known_error": "Twenty-four acceptors' levels were 0.26 eV from measured ones on average, and mostly too deep; formation energies were 0.5 eV off for Schottky and Frenkel pairs, nearly all in halides, and a like calculation of neutral oxygen vacancies was 0.8 eV off."}, "notes": ["Only the nearest neighbours are listed, so longer bonds may be left out.", "The remaining notes are on the crystal's structure and ground state.", "In an intermetallic compound, boride, carbide or silicide of a transition metal, the gap in r²SCAN can be too wide as well as too narrow."], "caution": "Some of these results are doubtful; see the notes after them.", "structure": {"cell": {"a": 7.203}, "sites": [["Sc", "16c", 0.0491, 0.0491, 0.0491], ["C", "12a", 0.375, 0, 0.25]], "relaxed_in": "r²SCAN", "starting_structure": "a calculated one from the Materials Project"}, "values": {"host_band_gap_eV": 1.01, "stable_charges": [0, -1], "transition_levels": [{"charges": "0/-1", "above_valence_band_eV": 0.11, "below_conduction_band_eV": 0.9}], "formation_energy_with_fermi_level_at_valence_band_top_eV": {"+2": 4.81, "0": 4.55, "-1": 4.67}, "formation_energy_with_fermi_level_in_mid_gap_eV": 4.16, "growth_for_these_energies": {"favours_the_defect": "most", "chemical_potentials_from_elements_at_0_K_eV": {"Al": -0.69, "C": -0.46}, "in_equilibrium_with": ["solid Sc₅Al₃C₄ (structure by analogy)", "solid Sc₃AlC from the Materials Project"]}, "unpaired_electrons": {"0": 1, "-1": 0}}, "ground_state": {"method": "r²SCAN", "program": "our DFT code", "energy_above_hull_meV_per_atom": 0, "magnetic_order": "none"}, "notes_on_the_results": {"notes": ["Charges from +3 to −1 were calculated, in a supercell of 56 atoms whose images lie 10.2 Å apart. There, at one mean-value k-point, away from Γ, VASP relaxed 15 defect structures with PBEsol, and then, with r²SCAN, the best at each charge that the defect held. A relaxation stops, often at its first step in the second functional, once it is predicted to gain under 4 meV more in the first or 8 meV in the second, and that gain is counted. One that runs out of steps may have up to 50 meV left. The size correction (after Kumagai and Oba) uses a static permittivity of 52.", "Aligned by the mean electrostatic potential, HSE06's valence-band top lies 0.16 eV below r²SCAN's, and its conduction-band bottom 0.27 eV above r²SCAN's, whose gap is 0.58 eV with the supercell's settings. Unless it is said below, a deep level stays put while those edges move, so its depth changes by that edge's shift.", "No positive state was found to be stable in the gap (though the crossing (+1/0) lies only 0.03 eV inside the valence band).", "At a charge of −1, it has 8 Sc at 2.51 to 2.81 Å, where C had 8 Sc at 2.25 to 2.78 Å. At a charge of 0, with one unpaired electron and 63% of the atoms' spin on one Al and four Sc, it has 8 Sc at 2.53 to 2.83 Å, where C had 8 Sc at 2.25 to 2.78 Å.", "At a charge of +3 it or the atoms near it can rearrange, but the best such structure that was found misses being stable by 0.71 eV where it comes nearest: it has 1 C at 2.22 Å and 3 Sc at 2.46 to 2.69 Å, where C had 5 Sc at 2.25 to 2.78 Å, and lies 0.5 Å off the site.", "These numbers aren't settled, and are only for information. With the Fermi level at the valence-band top, the formation energy came out at 5.27 eV at a charge of +3 and 4.58 eV at +1."]}, "run_times": {"this_property": ["Our DFT code, r²SCAN single point (14 atoms, 4×4×4 k-mesh): 8 s on 4 vCPUs (AMD EPYC).", "Our DFT code, HSE06 single point with band energies (14 atoms, 5×5×5 k-mesh, bands at 2 k-points): 63 s on 16 vCPUs (AMD EPYC).", "Our DFT code, r²SCAN single point with band energies (14 atoms, 5×5×5 k-mesh, bands at 4 k-points): 8 s on 4 vCPUs (AMD EPYC).", "Our DFT code, r²SCAN DFPT Γ-point phonons, permittivity and Born charges with their ground state (14 atoms, 6×6×6 k-mesh, 10×10×10 k-mesh for the density and further k-points of its own for the field's response): 57 s on 16 vCPUs (AMD EPYC).", "pydefect, finite-size charge corrections, 17 runs: 2 to 3 s each on 4 vCPUs (AMD EPYC), summing to 36 s.", "Its runs, timed or not, include those on the perfect crystal, and any on an element, but not those behind its hull of competing phases."]}}